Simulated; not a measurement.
{"formula": "AgCrZrS4", "space_group": "Imma", "property": "lattice thermal conductivity", "of": {"temperature_K": 600}, "method": {"name": "the phonons' Boltzmann equation with three-phonon, four-phonon and isotope scattering but none by spins, and wave-like tunnelling between branches, on forces from r²SCAN", "program": "The DFT code, phono3py 4.13 and FourPhonon 1.3, with our own scripts for the force constants", "known_error": "In our test of r²SCAN near 300 K on 7 crystals with such strongly damped phonons, it was typically a factor of 1.4 from the measured value, and mostly too low. None of those was a metal or a magnet, or held hydrogen."}, "notes": ["The crystal is taken as perfectly ordered, and any mixing of its elements on one kind of site, as in a solid solution, would usually lower the conductivity, and greatly if their masses differ widely.", "The conductivity is a mean over directions, for the perfect lattice as it is at 0 K, whether or not that survives to this temperature.", "The force constants were fitted to the forces in 50 randomly displaced supercells, with Born charges found by perturbation theory with PBEsol+U, on the crystal as relaxed in that, with a U of 2.8 eV on Cr.", "The forces are those of the antiferromagnetic state that was calculated, at 0 K. Heat that the spins carry is left out, and so is their scattering of phonons. That scattering would lower the lattice's part, above all where the spins are disordered. In our test at 300 K, MnF₂, MnO and MnTe, and NiO and Fe₂O₃ with a U, came out at 0.7 to 1.4 times their measured conductivities, but Cr₂O₃ at 3.4 times.", "The strongest bonds set the cubic forces' share, which says little of a loosely held atom.", "The carriers' medians are weighted by the heat that each mode carries, and that of the free path needn't be the product of the other two. These medians follow whichever modes still carry the heat, so more scattering can raise them.", "Branches are counted from the lowest at each wavevector.", "The phonons' mesh has 630 wavevectors, and a listed mode's share of the heat is that of all its equivalent wavevectors together. The modes nearest Γ also stand for the longer waves that the mesh misses, so their shares, and those of the lowest frequencies, depend on the mesh. The four-phonon rates are sampled at random, so the lifetime and share of a mode that is scattered mostly that way can be far off.", "Tunnelling between branches is in the conductivity, and is left out of the shares of the heat and of the medians.", "An element's sites are numbered in the order in which the structure lists them.", "The heat capacity and the diffusivity too are the vibrations' alone.", "Wavevectors q are in the reciprocal axes of the conventional cell.", "The remaining notes are on the crystal's structure and ground state.", "r²SCAN can choose the wrong magnetic order, or give one to a crystal that really has none."], "caution": "Some of these results are doubtful; see the notes after them.", "structure": {"cell": {"a": 7.366, "b": 7.526, "c": 10.395}, "sites": [["Ag", "4e", 0, 0.25, 0.6388], ["Cr", "4c", 0.25, 0.25, 0.25], ["Zr", "4a", 0, 0, 0], ["S", "8h", 0, 0.0364, 0.2455], ["S", "8i", 0.2371, 0.25, 0.0138]], "relaxed_in": "r²SCAN", "starting_structure": "a calculated one from the Materials Project"}, "values": {"conductivity_W_per_m_K": 1.2, "conductivity_by_axis_W_per_m_K": {"a": 1.3, "b": 1.3, "c": 0.87}, "isotopically_pure_conductivity_W_per_m_K": 1.2, "conductivity_in_100_nm_grains_W_per_m_K": 1.0, "conductivity_by_axis_within_one_100_nm_grain_W_per_m_K": {"a": 1.1, "b": 1.2, "c": 0.7}, "frequency_below_which_heat_is_carried_in_100_nm_grains_cm-1": {"50%": 46, "90%": 182}, "percent_of_heat_by_the_lowest_three_branches_in_100_nm_grains": 56, "lattice_thermal_diffusivity_mm2_per_s": 0.6, "isochoric_heat_capacity_MJ_per_m3_K": 1.96, "heat_carriers": {"median_free_path_nm": 8.9, "median_speed_km_per_s": 2.2, "median_lifetime_ps": 4.2, "percent_of_heat_capacity_that_carries_half_the_heat": 0.84}, "frequency_below_which_heat_is_carried_cm-1": {"50%": 40, "90%": 161}, "percent_of_heat_by_frequency_cm-1": {"0 to 25": 23, "25 to 50": 40, "50 to 75": 4, "75 to 100": 8, "100 to 125": 7, "125 to 150": 7, "150 to 175": 2, "175 to 200": 2, "200 to 225": 2, "over 225": 4}, "percent_of_heat_by_branch": {"1": 22, "2": 26, "3": 15, "4": 1, "5": 1, "6": 1, "7 to 42": 33}, "modes_that_carry_the_most_heat": [{"branch": 3, "at": "q = (1/9, 0, 0)", "equivalent_wavevectors": 2, "frequency_cm-1": 25, "speed_km_per_s": 4.8, "lifetime_ps": 20, "percent_of_heat": 3.3}, {"branch": 2, "at": "q = (1/9, 0, 0)", "equivalent_wavevectors": 2, "frequency_cm-1": 14, "speed_km_per_s": 2.7, "lifetime_ps": 54, "percent_of_heat": 2.8}, {"branch": 2, "at": "q = (0, 0, 1/5)", "equivalent_wavevectors": 2, "frequency_cm-1": 17, "speed_km_per_s": 2.5, "lifetime_ps": 41, "percent_of_heat": 2.8}, {"branch": 3, "at": "q = (0, 0, 1/5)", "equivalent_wavevectors": 2, "frequency_cm-1": 30, "speed_km_per_s": 4.5, "lifetime_ps": 13, "percent_of_heat": 2.7}, {"branch": 3, "at": "q = (1/9, 1/7, 0)", "equivalent_wavevectors": 4, "frequency_cm-1": 40, "speed_km_per_s": 4.8, "lifetime_ps": 7.4, "percent_of_heat": 2.7}, {"branch": 2, "at": "q = (1/9, 1/7, 0)", "equivalent_wavevectors": 4, "frequency_cm-1": 22, "speed_km_per_s": 2.6, "lifetime_ps": 20, "percent_of_heat": 2.3}, {"branch": 2, "at": "q = (0, 1/7, 0)", "equivalent_wavevectors": 2, "frequency_cm-1": 16, "speed_km_per_s": 2.5, "lifetime_ps": 32, "percent_of_heat": 2.0}, {"branch": 1, "at": "q = (1/9, 0, 1/5)", "equivalent_wavevectors": 4, "frequency_cm-1": 17, "speed_km_per_s": 2.0, "lifetime_ps": 27, "percent_of_heat": 1.8}], "heat_capacity_weighted_anharmonic_linewidth_percent_of_frequency": 7.0, "cubic_forces_at_classical_thermal_displacements_percent_of_harmonic": 28, "four_phonon_percent_of_heat_carrying_phonons_scattering": 20, "tunnelling_percent_of_conductivity": 23}, "ground_state": {"method": "r²SCAN", "program": "dft", "energy_above_hull_meV_per_atom": 6, "magnetic_order": "antiferromagnetic"}, "notes_on_the_results": {"notes": ["The conductivity would be 21% higher without four-phonon scattering, and 1% lower in the relaxation-time approximation.", "Our own correction for the longest sound waves, which phono3py's mesh samples poorly, gives 10% of the conductivity.", "The grains' walls are taken to scatter every phonon. The conductivity in grains includes 0.27 W/(m K) of tunnelling, which was calculated again with the walls' scattering added to the modes' widths. The values by axis within one grain include tunnelling.", "Tunnelling isn't calculated again for the mean values without four-phonon scattering and with one isotope of each element, but is held at 0.27 W/(m K).", "By the fitted force constants, the lowest optical mode at Γ is 51 cm⁻¹, moving the atoms mostly along a, with 87% of its kinetic energy on Zr and 13% on S (13% on S2); and the lowest mode of the waves that double the cell, at the zone-boundary point q = (0, 0, 1), is 21 cm⁻¹, moving the atoms mostly along b, with 67% of its kinetic energy on Zr and 26% on S (21% on S2). Under 40 cm⁻¹ the fit can be off by tens of cm⁻¹, and can hide a weak instability. A mode can be low because its atoms are heavy, so these shares needn't show which atom is held most loosely.", "At 600 K its phonons are strongly damped. Heat then also shifts their frequencies, which is left out, and can change the value by a third or more.", "A separate calculation of its harmonic spectrum, by frozen waves, found no imaginary mode at its own wavevectors.", "The remaining notes are on the crystal's structure and ground state.", "Learned potentials relaxed some other structures of this formula and put them higher, and DFT didn't calculate them, so one may still be lower.", "Without a U, the gap in r²SCAN of a compound with moments on an open d shell can be several times too narrow."]}, "run_times": {"this_property": ["Drawing of randomly displaced supercells: 3 s on 4 vCPUs (AMD EPYC).", "r²SCAN single point, 54 runs (spin-polarised): from 28 s (84 atoms, 4 k-points) to 2.5 min (140 atoms, 2×2×2 k-mesh) on 16 vCPUs, summing to 59 min.", "PBEsol+U single point (28 atoms, 3×3×3 k-mesh, spin-polarised): 22 s on 4 vCPUs (AMD EPYC).", "PBEsol+U single point, 2 runs (28 atoms, spin-polarised): 15 s (72 k-points) and 25 s (96 k-points) on 16 vCPUs (AMD EPYC).", "PBEsol+U relaxation (28 atoms, 36 k-points, spin-polarised, 6 steps): 23 s on 16 vCPUs (AMD EPYC).", "PBEsol+U single point with band energies, 2 runs (28 atoms, 72 k-points, spin-polarised): 20 s (bands at 4 k-points) and 51 s (bands at 72 k-points) on 16 vCPUs (AMD EPYC).", "PBEsol+U DFPT permittivity and Born charges with their ground state (28 atoms, 72 k-points, 245-point k-mesh for the density and further k-points of its own for the field's response, spin-polarised): 9.4 min on 32 vCPUs (Intel Xeon).", "phono3py and FourPhonon, phonon Boltzmann transport with three-phonon scattering and randomly sampled four-phonon processes, after a fit of force constants to given forces (14 atoms, 630 three-phonon q-points): 4.9 min on 16 vCPUs (AMD EPYC).", "Together these used 23 vCPU-hours."]}}